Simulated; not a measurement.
{"formula": "Ca2AlSi2", "space_group": "P4/mbm", "property": "plasma frequency and Fermi velocity", "method": {"name": "r²SCAN", "program": "The DFT code and BoltzTraP2 26.3.1", "known_error": "In our tests on 28 metals, its plasma frequencies missed the measured ones by 13% in the median and were mostly too high, most of all in the magnets Fe and FeSn, at 1.7 and 2.6 times the measured."}, "notes": ["BoltzTraP2 interpolated the bands from 250 irreducible k-points. The sums over the Fermi surface are at 300 K, without spin–orbit coupling. The plasma frequency is Drude's, unscreened. All electrons are taken to have one mean free path λ, which isn't calculated. Correlations that make electrons heavier are left out."], "structure": {"cell": {"a": 6.863, "c": 4.566}, "sites": [["Ca", "4g", 0.1757, 0.6757, 0], ["Al", "2b", 0, 0, 0.5], ["Si", "4h", 0.3772, 0.8772, 0.5]], "relaxed_in": "r²SCAN", "starting_structure": "a calculated one from the Alexandria database"}, "values": {"plasma_frequency_eV": 3.54, "rms_fermi_velocity_1e5_m_per_s": 5.02, "resistivity_times_mean_free_path_1e-16_ohm_m2": 21.8, "lowest_plasma_frequency_eV": 3.13, "highest_plasma_frequency_eV": 3.73, "resistivity_times_mean_free_path_along_best_axis_1e-16_ohm_m2": 21.3, "resistivity_times_mean_free_path_along_worst_axis_1e-16_ohm_m2": 22.1}, "ground_state": {"method": "r²SCAN", "program": "dft", "energy_above_hull_meV_per_atom": 55, "magnetic_order": "none"}, "notes_on_the_results": {"notes": ["The plasma frequency is 3.73 eV in the ab plane and 3.13 along c, with a root mean square of 3.54. On their own k-mesh, these sums have 0.41 states per eV and atom at the Fermi level.", "The resistivity times λ is 22.1 × 10⁻¹⁶ Ω m² in the ab plane and 21.3 along c, with a harmonic mean of 21.8."]}, "run_times": {"this_property": ["r²SCAN single point with band energies (10 atoms, 192 k-points, bands at 45 k-points): 13 s on 4 vCPUs (AMD EPYC).", "r²SCAN single point with band energies, 4 runs (10 atoms, 192 k-points): from 6 s (bands at 110 k-points) to 11 s (bands at 250 k-points) on 16 vCPUs (AMD EPYC), summing to 36 s.", "BoltzTraP2, band interpolation and Boltzmann transport, 3 runs (10 atoms, 5 bands): from 4 s (45 irreducible k-points) to 5 s (250 irreducible k-points) on 4 vCPUs (AMD EPYC), summing to 14 s.", "Together these used 11 vCPU-minutes."]}}